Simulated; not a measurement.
{"formula": "Ba2Mg5Ag3", "space_group": "Ibam", "property": "Bader charges", "method": {"name": "r²SCAN, with Bader's analysis of the density", "program": "our DFT code", "known_error": "In our tests on over 100 crystals, our DFT code's and VASP's mean charges of an element differed by 0.01 e in the median, and by about 0.3 e at most, in perchlorates, where our DFT code's match a calculation with all the electrons."}, "notes": ["Sites are numbered by element in the order of the structure's list, and are given only where an element's atoms differ by 0.05 e or more.", "A Bader charge is not an oxidation state: in a salt it's usually smaller, and in an alloy it also counts how the atoms share the space.", "Our own script averages the atoms' charges, and gives any maximum of the density on a bond between two like atoms of a non-metal or metalloid to those atoms.", "Electrons between the atoms, as in an electride, count as an atom's unless the density has a maximum there."], "structure": {"cell": {"a": 11.335, "b": 14.715, "c": 6.737}, "sites": [["Ba", "8j", 0.2273, 0.3783, 0], ["Mg", "4a", 0, 0, 0.25], ["Mg", "8g", 0, 0.2139, 0.25], ["Mg", "8j", 0.1065, 0.6285, 0], ["Ag", "4b", 0.5, 0, 0.25], ["Ag", "8j", 0.1456, 0.1122, 0]], "relaxed_in": "r²SCAN", "starting_structure": "a calculated one from the Alexandria database"}, "values": {"mean_charges_e": {"Ba": 1.18, "Mg": 0.77, "Ag": -2.08}, "charges_of_unlike_sites_e": {"Mg1": 1.24, "Mg2": 0.62, "Mg3": 0.69, "Ag1": -1.65, "Ag2": -2.29}, "mean_basin_volumes_Å3": {"Ba": 31.0, "Mg": 16.9, "Ag": 44.7}}, "ground_state": {"method": "r²SCAN", "program": "our DFT code", "energy_above_hull_meV_per_atom": 65, "magnetic_order": "none"}, "run_times": {"this_property": ["Our DFT code, r²SCAN single point with Bader charges (20 atoms, 192 k-points): 27 s on 16 vCPUs (Intel Xeon)."]}}